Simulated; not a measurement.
{"formula": "BaY2In2", "space_group": "P4/mbm", "property": "electric field gradients and quadrupole couplings", "method": {"name": "r²SCAN", "program": "dft", "known_error": "In our tests on 74 crystals, none a known magnet or with a U, 83 quadrupole couplings lay typically 10% from the measured ones, but small ones can be far off, and in four salts with nearly degenerate d orbitals Fe's Mössbauer splittings were mostly 1.6 to 3 times too large."}, "notes": ["The gradients are for atoms at rest. Vzz is the tensor's principal value of largest size. A coupling is the size of eQVzz/h, for the isotope's tabulated quadrupole moment Q (Stone, IAEA, INDC(NDS)-0833, 2021).", "Spin–orbit coupling is left out, which can move the gradients at and beside In. In our tests it moved some heavy elements' by next to nothing, and Bi's in Bi₂Se₃ by over half.", "The gradients are those of the magnetic state, whose order, uneven filling of the orbitals or slight distortion can give a site a gradient or an asymmetry that the structure's symmetry forbids. Where it makes a site's atoms differ, the largest is given. An NQR line leaves out the hyperfine field of that order, which would split it."], "caution": "Some of these results are doubtful; see the notes after them.", "structure": {"cell": {"a": 9.447, "c": 3.469}, "sites": [["Ba", "2a", 0, 0, 0], ["Y", "4g", 0.1253, 0.6253, 0], ["In", "4h", 0.3284, 0.8284, 0.5]], "relaxed_in": "r²SCAN", "starting_structure": "a calculated one from the Alexandria database"}, "values": {"sites": {"Ba": {"Vzz_1e21_V_per_m2": 14.8, "asymmetry": 0.0, "isotope": "137Ba", "quadrupole_coupling_size_MHz": 84.4, "highest_NQR_line_MHz": 42.2}, "Y": {"Vzz_1e21_V_per_m2": 4.59, "asymmetry": 0.65}, "In": {"Vzz_1e21_V_per_m2": -13.8, "asymmetry": 0.83, "Vzz_axis": "at right angles to c", "isotope": "115In", "quadrupole_coupling_size_MHz": 257, "highest_NQR_line_MHz": 40.4}}}, "ground_state": {"method": "r²SCAN", "program": "dft", "energy_above_hull_meV_per_atom": 89, "magnetic_order": "ferromagnetic", "kind_of_order_is_decided_in_this_method": false}, "notes_on_the_results": {"notes": ["By Löwdin's projections, In's p orbital along the axis of Vzz holds 0.98 electrons, and the two across it 0.75 each on average. These counts move charge from anions to cations, so they compare only between sites with like neighbours, and to about 0.03 electron. In our tests such counts followed large changes of a gradient, but not always those of about 10%.", "At Ba and Y, a coarser mesh of k-points may change the gradient by up to a quarter, or by 0.04 × 10²¹ V/m² where it is small.", "Where the asymmetry is near 1, Vzz's sign and axis say little.", "The remaining notes are on the crystal's structure and ground state.", "The magnetic order is undecided, since a rougher run with opposed spins, which are slight within the atomic spheres, ended near or below parallel spins and wasn't followed up. DFT often gives a metal weak moments that the real one lacks, so this one's may not be real."]}, "run_times": {"this_property": ["r²SCAN single point with electric field gradients, 2 runs (10 atoms, spin-polarised): 28 s (600 k-points) and 58 s (1,274 k-points) on 16 vCPUs (AMD EPYC).", "r²SCAN single point, 2 runs (10 atoms, 288 k-points, spin-polarised): 20 to 38 s each on 16 vCPUs (AMD EPYC).", "Together these used 38 vCPU-minutes."]}}